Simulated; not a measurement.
{"formula": "HfSb", "space_group": "P2_13", "property": "Raman spectrum", "method": {"name": "harmonic modes at Γ, from force constants by perturbation theory in r²SCAN", "program": "The DFT code, with our own scripts for the modes and their symmetries", "known_error": "In our tests on 8 metals, half of 23 measured Raman lines were met within 2.1%, but three were 13 to 15% off."}, "notes": ["Only a few kinds of bond are examined in naming a mode's motion, so it may also stretch others.", "The lines' areas aren't calculated.", "The k-points can move a metal's low modes far: in our tests a denser mesh raised one by half in one metal, and made a large imaginary one real in another.", "The values leave out spin–orbit coupling.", "The remaining notes are on the crystal's structure and ground state.", "A real form can lie above another if it is made at high pressure or temperature. DFT can also misrank two forms, as r²SCAN puts rutile above anatase, and hcp Co above bcc."], "caution": "Some of these results are doubtful; see the notes after them.", "values": {"lines_allowed_by_symmetry": 9, "strongest_line_cm-1": null, "strongest_line_percent_of_area": null, "strongest_line_efficiency_1e-9_per_cm_per_sr": null, "total_efficiency_1e-9_per_cm_per_sr": null, "lines": [{"frequency_cm-1": 91, "symmetry": "E", "kinetic_energy_and_motion": "Hf 52%, Sb 48%"}, {"frequency_cm-1": 95, "symmetry": "T", "kinetic_energy_and_motion": "Hf 71%, Sb 29%"}, {"frequency_cm-1": 106, "symmetry": "T", "kinetic_energy_and_motion": "Hf 73%, Sb 27%"}, {"frequency_cm-1": 122, "symmetry": "A", "kinetic_energy_and_motion": "Hf 91%"}, {"frequency_cm-1": 148, "symmetry": "T", "kinetic_energy_and_motion": "Sb 59%, Hf 41%; stretches Hf–Sb"}, {"frequency_cm-1": 149, "symmetry": "E", "kinetic_energy_and_motion": "Sb 52%, Hf 48%; stretches Hf–Sb"}, {"frequency_cm-1": 154, "symmetry": "A", "kinetic_energy_and_motion": "Sb 91%; stretches Hf–Sb"}, {"frequency_cm-1": 163, "symmetry": "T", "kinetic_energy_and_motion": "Sb 71%, Hf 29%; stretches Hf–Sb"}, {"frequency_cm-1": 194, "symmetry": "T", "kinetic_energy_and_motion": "Sb 74%, Hf 26%; stretches Hf–Sb"}], "optical_modes_by_where_symmetry_allows_them": {"Raman": "2A + 2E", "Raman and infrared": "5T"}}, "structure": {"cell": {"a": 5.611}, "sites": [["Hf", "4a", 0.1061, 0.1061, 0.1061], ["Sb", "4a", 0.4068, 0.4068, 0.4068]], "relaxed_in": "r²SCAN", "starting_structure": "a calculated one from the Materials Project"}, "ground_state": {"method": "r²SCAN", "program": "dft", "energy_above_hull_meV_per_atom": 12, "magnetic_order": "none"}, "notes_on_the_results": {"notes": ["In r²SCAN the crystal has no gap, so any laser would be in resonance.", "A separate calculation of its harmonic spectrum, by frozen waves, found no imaginary mode at its own wavevectors.", "The remaining notes are on the crystal's structure and ground state.", "The crystal lies 12 meV per atom above another structure of this formula, one from the Materials Project in space group Cmcm."]}, "run_times": {"this_property": ["r²SCAN DFPT Γ-point phonons with their ground state (8 atoms, 500 k-points): 10 min on 16 vCPUs (AMD EPYC)."]}}